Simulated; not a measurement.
{"formula": "RbLiCu2Cl4", "space_group": "I222", "property": "relaxed structure and formation energy", "method": {"name": "r²SCAN+rVV10", "program": "dft", "known_error": "On compounds with a large volume per atom in our tests, it missed measured formation enthalpies by 0.06 eV per atom and volumes by 1.7% on average. Its competing phases and elements may have used any of our builds. Put on one zero, their energies agreed within 0.13 meV per atom in nine of ten, but about one magnetic run in fifty ended in another state."}, "notes": ["A learned potential took the relaxation's first steps, and DFT finished it. No distortion of lower symmetry was looked for, except any that an order of spins or orbitals brings, so the crystal may be unstable against one.", "The hull is built from a list of measured and predicted phases of these elements, in the same method. Most of those were relaxed by a learned potential and then loosely by DFT, which in a few left the potential's cell as it was.", "In our tests the cohesive energies of 22 transition metals missed by 0.4 eV per atom on average, and a compound carries its elements' errors in proportion.", "The formation energy is relative to bcc Rb, bcc Li, fcc Cu and Cl₂ molecules.", "Our list of phases has no other structure of this formula, so none was compared.", "r²SCAN binds monovalent Cu in halides too weakly against divalent Cu and the metal, by 0.3 to 0.5 eV for each Cu atom in our tests against measurement. So it makes the real CuCl, CuBr and CuI unstable, and halides with less Cu too stable.", "r²SCAN+rVV10 puts Cu's and Ag's filled d levels too high, so such a compound's gap is typically 1 to 2 eV too narrow, and can close."], "structure": {"cell": {"a": 6.345, "b": 7.455, "c": 8.177}, "sites": [["Rb", "2a", 0, 0, 0], ["Li", "2c", 0, 0, 0.5], ["Cu", "4j", 0, 0.5, 0.1564], ["Cl", "8k", 0.229, 0.1699, 0.3306]], "relaxed_in": "r²SCAN+rVV10", "before_relaxation": {"source": "a calculated one from the Alexandria database", "space_group": "I222", "cell": {"a": 6.419, "b": 7.846, "c": 8.605}, "sites": [["Rb", "2a", 0, 0, 0], ["Li", "2c", 0, 0, 0.5], ["Cu", "4j", 0, 0.5, 0.152], ["Cl", "8k", 0.2306, 0.1604, 0.3334]]}}, "values": {"formation_energy_eV_per_atom": -1.398, "energy_above_hull_meV_per_atom": 41, "cohesive_energy_eV_per_atom": 3.39, "band_gap_eV": 2.5, "gap_is_direct": false, "least_direct_gap_eV": 3.22, "density_g_per_cm3": 3.1, "volume_Å3_per_atom": 24.17, "magnetic_order": "none", "dimensions_of_bonding": 3, "is_polar": false, "nearest_neighbours_Å": {"Cu–Cl": 2.14, "Li–Cl": 2.37, "Rb–Cl": 3.31}, "neighbours": {"Rb": "8 Cl (4 at 3.31 and 4 at 3.32 Å)", "Li": "4 Cl at 2.37 Å [LiCl₄ tetrahedron, angles 105 to 116°]", "Cu": "2 Cl at 2.14 Å (174° apart) and 1 Cu at 2.56 Å [2 more Cl at 3.19 Å]", "Cl": "1 Cu at 2.14 Å, 1 Li at 2.37 Å and 2 Rb at 3.31 and 3.32 Å"}, "shortest_distances_of_other_pairs_Å": {"Li–Cu": 3.42, "Rb–Cu": 3.94}, "lowest_mixture_of_other_formulas": [{"formula": "RbCuCl3", "space_group": "I4/mcm", "share_of_atoms": 0.625, "formation_energy_eV_per_atom": -1.451, "structure_is_from": "the Materials Project"}, {"formula": "LiCl", "space_group": "Fm-3m", "share_of_atoms": 0.25, "formation_energy_eV_per_atom": -2.126, "structure_is_from": "the Materials Project"}, {"formula": "Cu", "share_of_atoms": 0.125}], "energy_above_that_mixture_meV_per_atom": 41}, "notes_on_the_results": {"notes": ["The relaxed crystal is itself among the listed phases, one from Alexandria.", "No moments survive from a start with parallel spins.", "The band gap is indirect, from the zone-boundary point k = (0, 0, 1) to Γ. The least direct gap lies at Γ. Here k is in the reciprocal axes of the conventional cell."]}, "run_times": {"relaxation_and_ground_state": ["The learned potential PET-MAD, first guess at the structure, which DFT may not use (8 atoms): 9 s on 4 vCPUs (AMD EPYC).", "r²SCAN+rVV10 single point, 2 runs (8 atoms): 13 s (6×6×6 k-mesh) and 14 s (45 k-points, spin-polarised) on 4 vCPUs (Intel Xeon).", "r²SCAN+rVV10 relaxation (8 atoms, 45 k-points, 6 steps): 11 s on 4 vCPUs (Intel Xeon 6975P-C).", "r²SCAN+rVV10 single point with band energies, 2 runs (8 atoms, 45 k-points): 10 s (bands at 8 k-points) and 29 s (bands at 76 k-points) on 4 vCPUs (Intel Xeon).", "Together these used 5.7 vCPU-minutes."]}}